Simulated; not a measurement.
{"material": "Mg(0001) on Ta-ended Ta₂N(0001) (ε-Fe₂N structure)", "family": "metal films on conducting carbides and nitrides", "design": {"metal": "Mg(0001)", "substrate": "Ta2N(0001):Ta"}, "interface": "Mg(0001) on Ta-ended Ta₂N(0001) (ε-Fe₂N structure)", "metal_structure": "hcp", "model": "A clean film on a clean face, at 0 K. It is strained to a common cell with at least six of its atoms to a layer, and never to a smaller one or a multiple of that, even where the two lattices match, so it usually meets the face at many different sites. The work of adhesion is the work to part them, or twice the metal's surface energy if that is less. The contact angle follows from it by the Young–Dupré equation.", "method": "r²SCAN+rVV10 with PAW at 450 eV, in the DFT code. The learned potential PET-MAD searched for the face's reconstruction and the film's placing, and DFT relaxed the lowest that it found, with the ceramic's lower half held and the film's outer layers rigid. There is no dipole correction. Each material's crystal and surface energy, and an insulator's band edges, were calculated once beforehand, and aren't among this design's timed runs.", "check_against_measurements": {"summary": "The work of adhesion was compared with published wetting, mostly read at second hand (Samsonov 1980, Xiao 1996, Nicholas 1998, Frage 2002, and others). Nearly all is of liquid drops, whose works were divided by 0.78, the median ratio of the liquids' measured tensions to the calculated surface energies. Only six pairs on these crystals were scored, too few for a verdict. Changes between Ag, Cu, Co and Ni on TiN were 0.89 J/m² off, against 1.68 for predicting none. The one change of substrate was 2.7 J/m² off, against a single doubtful angle for Co on ZrN, so the least change is supported only for a change of metal. On TiN and TiC, Ag, Cu, Co and Sn came out 0.5 to 1.2 J/m² too high. Pairs that reacted in the laboratory or were disputed were left out, though some are allowed here, such as Co on TiC. The angle was not scored, and the height is unchecked. Those six are all on the rock salt structure. Two that were found later, Cu on Mo₂C and Ag on Ti₂SnC, were missed by 0.1 and 0.2 J/m². The second was calculated to wet fully, so its value is just twice silver's surface energy. The other structures are unchecked, as are films of Sb, Bi and compounds.", "properties": {"work of adhesion": {"bar": "missed, with an error in a change of 1.30 J/m² where at most 0.45 was allowed, on 4 independent changes where 8 were needed", "least_change_taken_as_resolved": "1.5 J/m²"}}}, "warnings": ["This face's ending names its highest atoms, or an ionic crystal's highest cation, which needn't make up its whole outer plane."], "work_of_adhesion_J_per_m2": 1.33, "work_to_part_J_per_m2": 3.02, "work_to_part_before_sides_relax_J_per_m2": 3.09, "work_to_part_by_PET_MAD_J_per_m2": 2.95, "given_back_as_sides_relax_J_per_m2": {"film": 0.03, "ceramic": 0.04}, "contact_angle_degrees": 0, "metal_surface_energy_J_per_m2": 0.66, "ceramic_surface_energy_mean_of_both_faces_J_per_m2": 3.24, "first_layer_above_highest_ceramic_atom_angstrom": 2.44, "first_layer_to_nearest_ceramic_atom": {"Mg–Ta": {"least_angstrom": 2.94, "mean_angstrom": 2.98, "film_atoms": 17, "film_atoms_near_the_least": 17, "near_means_within_angstrom": 0.35}, "Mg–N": {"least_angstrom": 3.62, "mean_angstrom": 4.17, "film_atoms": 17, "film_atoms_near_the_least": 4, "near_means_within_angstrom": 0.35}}, "in_the_top_angstrom_of_a_cell_of_the_bare_face": "3 Ta", "area_angstrom2": 144.8, "film_principal_strains": [0.0429, -0.0697], "angle_as_laid_between_film_shortest_in_plane_bond_and_face_shortest_repeat_degrees": 24.5, "k_mesh": [5, 1, 1], "crystals": ["Ta₂N is indexed in P-31m, with a = 5.279 Å, c = 4.921 Å, as DFT relaxed it. It started from the Materials Project's entry mp-1079438, which PET-MAD relaxed first."], "structure_relaxed_by_PET_MAD": {"cell_angstrom": [[5.279, 0.0, 0.0], [0.0, 27.43, 0.0], [0.0, 0.0, 29.584]], "elements": ["Ta", "Ta", "Ta", "Ta", "Ta", "Ta", "Ta", "Ta", "Ta", "Ta", "Ta", "Ta", "Ta", "Ta", "Ta", "Ta", "Ta", "Ta", "N", "N", "N", "N", "N", "N", "Ta", "Ta", "Ta", "Ta", "Ta", "Ta", "Ta", "Ta", "Ta", "Ta", "Ta", "Ta", "Ta", "Ta", "Ta", "Ta", "Ta", "Ta", "N", "N", "N", "N", "N", "N", "N", "N", "N", "N", "N", "N", "Ta", "Ta", "Ta", "Ta", "Ta", "Ta", "Ta", "Ta", "Ta", "Ta", "Ta", "Ta", "Ta", "Ta", "Ta", "Ta", "Ta", "Ta", "N", "N", "N", "N", "N", "N", "Ta", "Ta", "Ta", "Ta", "Ta", "Ta", "Ta", "Ta", "Ta", "Ta", "Ta", "Ta", "Ta", "Ta", "Ta", "Ta", "Ta", "Ta", "N", "N", "N", "N", "N", "N", "N", "N", "N", "N", "N", "N", "Mg", "Mg", "Mg", "Mg", "Mg", "Mg", "Mg", "Mg", "Mg", "Mg", "Mg", "Mg", "Mg", "Mg", "Mg", "Mg", "Mg", "Mg", "Mg", "Mg", "Mg", "Mg", "Mg", "Mg", "Mg", "Mg", "Mg", "Mg", "Mg", "Mg", "Mg", "Mg", "Mg", "Mg", "Mg", "Mg", "Mg", "Mg", "Mg", "Mg", "Mg", "Mg", "Mg", "Mg", "Mg", "Mg", "Mg", "Mg", "Mg", "Mg", "Mg", "Mg", "Mg", "Mg", "Mg", "Mg", "Mg", "Mg", "Mg", "Mg", "Mg", "Mg", "Mg", "Mg", "Mg", "Mg", "Mg", "Mg"], "positions_angstrom": [[1.796, 15.349, 13.813], [4.368, 19.944, 13.813], [1.747, 6.028, 13.836], [4.296, 10.633, 13.81], [1.664, 24.471, 13.787], [4.395, 1.515, 13.789], [4.407, 16.827, 13.854], [1.673, 21.416, 13.848], [4.372, 7.473, 13.807], [1.694, 12.168, 13.804], [4.352, 25.886, 13.766], [1.796, 2.904, 13.775], [1.813, 18.413, 13.824], [4.362, 22.945, 13.823], [1.786, 9.022, 13.827], [4.485, 13.774, 13.818], [1.804, -0.046, 13.754], [4.485, 4.444, 13.793], [0.002, 18.342, 12.612], [2.599, 22.897, 12.581], [-0.009, 9.108, 12.611], [2.657, 13.721, 12.628], [-0.001, -0.007, 12.549], [2.66, 4.529, 12.584], [0.875, 16.797, 11.382], [3.487, 21.365, 11.371], [0.875, 7.628, 11.358], [3.533, 12.208, 11.383], [0.855, 25.93, 11.321], [3.514, 3.062, 11.327], [3.519, 15.226, 11.359], [0.861, 19.802, 11.343], [3.514, 6.068, 11.367], [0.886, 10.65, 11.393], [3.488, 24.37, 11.342], [0.864, 1.511, 11.335], [3.54, 18.299, 11.366], [0.874, 22.864, 11.346], [3.545, 9.132, 11.36], [0.918, 13.724, 11.366], [3.528, 0.004, 11.33], [0.905, 4.567, 11.356], [2.639, 16.77, 10.122], [5.261, 21.341, 10.111], [2.641, 7.613, 10.116], [5.289, 12.189, 10.127], [2.634, 25.91, 10.097], [5.284, 3.053, 10.1], [0.009, 15.25, 10.124], [2.64, 19.817, 10.114], [0.001, 6.092, 10.114], [2.643, 10.673, 10.127], [-0.013, 24.383, 10.102], [2.635, 1.526, 10.097], [1.76, 15.238, 8.859], [4.4, 19.81, 8.859], [1.76, 6.095, 8.859], [4.4, 10.667, 8.859], [1.76, 24.382, 8.859], [4.4, 1.523, 8.859], [4.4, 16.764, 8.859], [1.76, 21.335, 8.859], [4.4, 7.62, 8.859], [1.76, 12.192, 8.859], [4.4, 25.907, 8.859], [1.76, 3.049, 8.859], [1.759, 18.287, 8.859], [4.398, 22.858, 8.859], [1.759, 9.143, 8.859], [4.398, 13.715, 8.859], [1.759, 0.0, 8.859], [4.398, 4.572, 8.859], [0.0, 18.286, 7.675], [2.64, 22.858, 7.675], [0.0, 9.143, 7.675], [2.64, 13.715, 7.675], [0.0, 27.43, 7.675], [2.64, 4.571, 7.675], [0.904, 16.722, 6.427], [3.543, 21.293, 6.427], [0.904, 7.578, 6.427], [3.543, 12.15, 6.427], [0.904, 25.865, 6.427], [3.543, 3.007, 6.427], [3.543, 15.279, 6.427], [0.903, 19.851, 6.427], [3.543, 6.136, 6.427], [0.903, 10.707, 6.427], [3.543, 24.422, 6.427], [0.903, 1.564, 6.427], [3.474, 18.287, 6.427], [0.834, 22.858, 6.427], [3.474, 9.143, 6.427], [0.834, 13.715, 6.427], [3.474, -0.0, 6.427], [0.834, 4.572, 6.427], [2.64, 16.763, 5.5], [0.001, 21.335, 5.5], [2.64, 7.62, 5.5], [0.001, 12.191, 5.5], [2.64, 25.906, 5.5], [0.001, 3.048, 5.5], [0.0, 15.239, 5.5], [2.64, 19.81, 5.5], [0.0, 6.095, 5.5], [2.64, 10.667, 5.5], [0.0, 24.382, 5.5], [2.64, 1.524, 5.5], [6.168, 20.002, 16.316], [3.66, 18.442, 16.314], [6.444, 16.886, 16.303], [5.971, 23.244, 16.31], [3.422, 21.618, 16.313], [5.73, 26.607, 16.285], [3.213, 24.892, 16.293], [5.484, 29.988, 16.292], [8.246, 28.312, 16.295], [5.229, 33.258, 16.299], [8.001, 31.631, 16.264], [4.933, 36.439, 16.274], [7.745, 34.852, 16.321], [4.489, 39.601, 16.308], [7.37, 38.013, 16.301], [3.994, 42.726, 16.329], [6.855, 41.184, 16.307], [6.893, 21.832, 18.922], [4.399, 20.23, 18.926], [7.188, 18.633, 18.926], [6.597, 25.066, 18.897], [4.106, 23.444, 18.911], [6.304, 28.332, 18.888], [3.81, 26.694, 18.888], [6.016, 31.601, 18.902], [3.521, 29.97, 18.891], [5.705, 34.855, 18.912], [3.227, 33.225, 18.907], [5.374, 38.078, 18.907], [8.184, 36.471, 18.919], [5.028, 41.283, 18.924], [7.838, 39.686, 18.91], [4.702, 17.043, 18.923], [7.499, 42.882, 18.922], [6.269, 20.166, 21.522], [3.785, 18.552, 21.522], [6.58, 16.939, 21.522], [5.959, 23.393, 21.522], [3.475, 21.78, 21.522], [5.648, 26.62, 21.522], [3.164, 25.007, 21.522], [5.338, 29.847, 21.522], [8.132, 28.234, 21.522], [5.027, 33.074, 21.522], [7.822, 31.461, 21.522], [4.717, 36.302, 21.522], [7.511, 34.688, 21.522], [4.406, 39.528, 21.522], [7.201, 37.915, 21.522], [4.096, 42.756, 21.522], [6.89, 41.142, 21.522], [6.994, 21.78, 24.084], [4.51, 20.166, 24.084], [7.304, 18.552, 24.084], [6.683, 25.007, 24.084], [4.199, 23.393, 24.084], [6.373, 28.234, 24.084], [3.889, 26.62, 24.084], [6.062, 31.461, 24.084], [3.578, 29.847, 24.084], [5.752, 34.688, 24.084], [3.268, 33.074, 24.084], [5.441, 37.915, 24.084], [8.236, 36.301, 24.084], [5.131, 41.142, 24.084], [7.925, 39.528, 24.084], [4.82, 16.939, 24.084], [7.615, 42.756, 24.084]]}, "structure_relaxed_by_DFT": {"cell_angstrom": [[5.279, 0.0, 0.0], [0.0, 27.43, 0.0], [0.0, 0.0, 29.584]], "elements": ["Ta", "Ta", "Ta", "Ta", "Ta", "Ta", "Ta", "Ta", "Ta", "Ta", "Ta", "Ta", "Ta", "Ta", "Ta", "Ta", "Ta", "Ta", "N", "N", "N", "N", "N", "N", "Ta", "Ta", "Ta", "Ta", "Ta", "Ta", "Ta", "Ta", "Ta", "Ta", "Ta", "Ta", "Ta", "Ta", "Ta", "Ta", "Ta", "Ta", "N", "N", "N", "N", "N", "N", "N", "N", "N", "N", "N", "N", "Ta", "Ta", "Ta", "Ta", "Ta", "Ta", "Ta", "Ta", "Ta", "Ta", "Ta", "Ta", "Ta", "Ta", "Ta", "Ta", "Ta", "Ta", "N", "N", "N", "N", "N", "N", "Ta", "Ta", "Ta", "Ta", "Ta", "Ta", "Ta", "Ta", "Ta", "Ta", "Ta", "Ta", "Ta", "Ta", "Ta", "Ta", "Ta", "Ta", "N", "N", "N", "N", "N", "N", "N", "N", "N", "N", "N", "N", "Mg", "Mg", "Mg", "Mg", "Mg", "Mg", "Mg", "Mg", "Mg", "Mg", "Mg", "Mg", "Mg", "Mg", "Mg", "Mg", "Mg", "Mg", "Mg", "Mg", "Mg", "Mg", "Mg", "Mg", "Mg", "Mg", "Mg", "Mg", "Mg", "Mg", "Mg", "Mg", "Mg", "Mg", "Mg", "Mg", "Mg", "Mg", "Mg", "Mg", "Mg", "Mg", "Mg", "Mg", "Mg", "Mg", "Mg", "Mg", "Mg", "Mg", "Mg", "Mg", "Mg", "Mg", "Mg", "Mg", "Mg", "Mg", "Mg", "Mg", "Mg", "Mg", "Mg", "Mg", "Mg", "Mg", "Mg", "Mg"], "positions_angstrom": [[1.844, 15.4, 13.755], [4.369, 19.975, 13.759], [1.729, 6.025, 13.795], [4.239, 10.64, 13.745], [1.611, 24.496, 13.746], [4.407, 1.52, 13.767], [4.435, 16.809, 13.828], [1.639, 21.394, 13.81], [4.362, 7.443, 13.746], [1.668, 12.161, 13.746], [4.323, 25.864, 13.706], [1.814, 2.856, 13.739], [1.862, 18.425, 13.774], [4.363, 22.952, 13.796], [1.8, 9.015, 13.787], [4.542, 13.807, 13.766], [1.835, -0.056, 13.695], [4.516, 4.419, 13.754], [0.016, 18.338, 12.612], [2.593, 22.897, 12.59], [-0.014, 9.107, 12.607], [2.673, 13.723, 12.627], [0.0, -0.01, 12.542], [2.66, 4.521, 12.589], [0.881, 16.776, 11.383], [3.494, 21.348, 11.382], [0.88, 7.611, 11.362], [3.541, 12.196, 11.385], [0.862, 25.92, 11.323], [3.515, 3.047, 11.337], [3.529, 15.234, 11.354], [0.874, 19.81, 11.35], [3.518, 6.069, 11.373], [0.891, 10.654, 11.396], [3.495, 24.38, 11.354], [0.867, 1.518, 11.339], [3.528, 18.288, 11.378], [0.859, 22.861, 11.361], [3.533, 9.13, 11.36], [0.913, 13.72, 11.365], [3.517, 0.004, 11.335], [0.892, 4.561, 11.367], [2.64, 16.768, 10.122], [5.262, 21.34, 10.12], [2.64, 7.608, 10.119], [5.292, 12.184, 10.129], [2.637, 25.907, 10.103], [5.282, 3.05, 10.105], [0.012, 15.246, 10.119], [2.645, 19.813, 10.12], [0.002, 6.086, 10.118], [2.643, 10.671, 10.131], [-0.014, 24.377, 10.11], [2.634, 1.522, 10.101], [1.76, 15.238, 8.859], [4.4, 19.81, 8.859], [1.76, 6.095, 8.859], [4.4, 10.667, 8.859], [1.76, 24.382, 8.859], [4.4, 1.523, 8.859], [4.4, 16.764, 8.859], [1.76, 21.335, 8.859], [4.4, 7.62, 8.859], [1.76, 12.192, 8.859], [4.4, 25.907, 8.859], [1.76, 3.049, 8.859], [1.759, 18.287, 8.859], [4.398, 22.858, 8.859], [1.759, 9.143, 8.859], [4.398, 13.715, 8.859], [1.759, 0.0, 8.859], [4.398, 4.572, 8.859], [0.0, 18.286, 7.675], [2.64, 22.858, 7.675], [0.0, 9.143, 7.675], [2.64, 13.715, 7.675], [0.0, 27.43, 7.675], [2.64, 4.571, 7.675], [0.904, 16.722, 6.427], [3.543, 21.293, 6.427], [0.904, 7.578, 6.427], [3.543, 12.15, 6.427], [0.904, 25.865, 6.427], [3.543, 3.007, 6.427], [3.543, 15.279, 6.427], [0.903, 19.851, 6.427], [3.543, 6.136, 6.427], [0.903, 10.707, 6.427], [3.543, 24.422, 6.427], [0.903, 1.564, 6.427], [3.474, 18.287, 6.427], [0.834, 22.858, 6.427], [3.474, 9.143, 6.427], [0.834, 13.715, 6.427], [3.474, -0.0, 6.427], [0.834, 4.572, 6.427], [2.64, 16.763, 5.5], [0.001, 21.335, 5.5], [2.64, 7.62, 5.5], [0.001, 12.191, 5.5], [2.64, 25.906, 5.5], [0.001, 3.048, 5.5], [0.0, 15.239, 5.5], [2.64, 19.81, 5.5], [0.0, 6.095, 5.5], [2.64, 10.667, 5.5], [0.0, 24.382, 5.5], [2.64, 1.524, 5.5], [6.15, 19.982, 16.298], [3.645, 18.428, 16.282], [6.4, 16.893, 16.274], [5.978, 23.213, 16.297], [3.41, 21.596, 16.285], [5.695, 26.648, 16.214], [3.198, 24.88, 16.259], [5.457, 30.044, 16.281], [8.22, 28.35, 16.27], [5.221, 33.291, 16.277], [7.98, 31.688, 16.218], [4.945, 36.459, 16.209], [7.746, 34.873, 16.294], [4.474, 39.616, 16.257], [7.382, 38.017, 16.277], [3.945, 42.73, 16.319], [6.82, 41.202, 16.251], [6.897, 21.824, 18.881], [4.401, 20.226, 18.881], [7.192, 18.627, 18.886], [6.589, 25.084, 18.831], [4.106, 23.446, 18.857], [6.296, 28.357, 18.837], [3.806, 26.71, 18.832], [6.022, 31.633, 18.873], [3.512, 30.008, 18.853], [5.716, 34.885, 18.872], [3.237, 33.25, 18.87], [5.391, 38.094, 18.858], [8.207, 36.486, 18.885], [5.036, 41.287, 18.88], [7.849, 39.704, 18.859], [4.7, 17.038, 18.888], [7.49, 42.888, 18.879], [6.278, 20.167, 21.475], [3.794, 18.553, 21.475], [6.589, 16.94, 21.475], [5.968, 23.394, 21.475], [3.483, 21.78, 21.475], [5.657, 26.621, 21.475], [3.173, 25.007, 21.475], [5.346, 29.848, 21.475], [8.141, 28.234, 21.475], [5.036, 33.075, 21.475], [7.831, 31.461, 21.475], [4.726, 36.302, 21.475], [7.52, 34.688, 21.475], [4.415, 39.529, 21.475], [7.21, 37.916, 21.475], [4.104, 42.756, 21.475], [6.899, 41.143, 21.475], [7.003, 21.78, 24.038], [4.518, 20.166, 24.038], [7.313, 18.553, 24.038], [6.692, 25.007, 24.038], [4.208, 23.394, 24.038], [6.382, 28.234, 24.038], [3.897, 26.621, 24.038], [6.071, 31.461, 24.038], [3.587, 29.848, 24.038], [5.761, 34.688, 24.038], [3.276, 33.075, 24.038], [5.45, 37.916, 24.038], [8.245, 36.302, 24.038], [5.14, 41.142, 24.038], [7.934, 39.529, 24.038], [4.829, 16.94, 24.038], [7.624, 42.756, 24.038]]}, "work_of_adhesion_is_capped": "The calculated work to part is larger than the metal's own work of cohesion, so the work of adhesion is the latter. The work to part is the interface's, and a margin of under about 0.1 J/m² doesn't settle which would break first.", "run_times": ["search of a film's placings with PET-MAD (176 atoms): 91 s on 16 vCPUs (AMD EPYC).", "r²SCAN+rVV10 relaxation of a slab, 5 runs (68 to 176 atoms): 65 to 693 s each on 16 vCPUs (AMD EPYC, Intel Xeon)."]}